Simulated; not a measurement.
{"formula": "V3Ir5", "space_group": "Cmmm", "property": "orbital make-up of the electronic states", "method": {"name": "r²SCAN, with Löwdin's projections of the states", "program": "our DFT code", "known_error": "In our tests on 61 crystals, our DFT code and VASP agreed within 0.05 eV on a centre and 1 point on a share nine times in ten, but another choice of orbitals often changes a share by 10 to 60% of itself, and typically moves a centre by 0.1 eV, or by 0.3 for an early metal's d and 0.7 for a metal's p."}, "notes": ["Our DFT code projects the states on free atoms' orbitals, made orthogonal by Löwdin's method, and our own script averages over energy, so counts and shares are approximate.", "A shell's centre is the mean energy of the middle 80% of its filled states, over all its element's atoms, and its marks are the means around their 10% and 90% points. Its count includes its share of the bonds, so a formally empty shell has one too.", "Energies are from the Fermi level, and states are counted down to −12 eV, or −17 for V 3d. A shell may have gaps between its marks, so its centre is a mean and needn't be a level. Weight in a distant band can pull a mark far out, and the centre too.", "Densities of states are of both spins, and are converged to about 5%, except beside narrow peaks and in dips. Those at the Fermi level are averaged over about 0.1 eV, so beside a steep edge they take in its tail.", "The rest of the states lies in shells that aren't named, such as most elements' outer s, or in no orbital, as between the atoms. Most metals' empty p shells aren't projected on, so their neighbours' counts and shares take in part of that weight.", "These states are calculated without spin–orbit coupling, which would split Ir 5d.", "The remaining notes are on the crystal's structure and ground state.", "r²SCAN can give a metal moments that are too large, or that the real one lacks, and can choose the wrong order."], "caution": "The crystal's structure or ground state is in some doubt; see the notes after the results.", "values": {"filled_shells": {"V 3d": {"electrons_per_atom": 3.8, "centre_eV": -2.44, "lower_mark_eV": -5.6, "upper_mark_eV": -0.4}, "Ir 5d": {"electrons_per_atom": 7.9, "centre_eV": -3.73, "lower_mark_eV": -6.2, "upper_mark_eV": -1.2}}, "states_at_the_fermi_level_per_eV_per_atom": 0.56, "mean_states_per_eV_per_atom_in_ranges_from_the_fermi_level": {"−1.5 to 0 eV": 0.87, "−0.3 to 0 eV": 0.64, "0 to 0.3 eV": 0.7, "0 to 1.5 eV": 1.1}, "shares_at_the_fermi_level_percent": {"V 3d": 52, "Ir 5d": 40, "the rest": 8}, "states_at_the_fermi_level_per_eV_per_atom_of_its_element": {"V 3d": 0.78, "Ir 5d": 0.36}}, "structure": {"cell": {"a": 7.45, "b": 7.731, "c": 3.835}, "sites": [["V", "2a", 0, 0, 0], ["V", "4j", 0, 0.262, 0.5], ["Ir", "2b", 0.5, 0, 0], ["Ir", "4e", 0.25, 0.25, 0], ["Ir", "4h", 0.2405, 0, 0.5]], "relaxed_in": "r²SCAN", "starting_structure": "a calculated one from the Alexandria database"}, "ground_state": {"method": "r²SCAN", "program": "our DFT code", "energy_above_hull_meV_per_atom": 43, "magnetic_order": "antiferromagnetic", "kind_of_order_is_decided_in_this_method": false}, "notes_on_the_results": {"notes": ["Within 1.5 eV of the Fermi level the density of states, per eV and atom and averaged over about 0.1 eV, is highest (1.31) at +0.90 eV. Within 1.5 eV of the Fermi level it is lowest (0.56) at the Fermi level.", "The remaining notes are on the crystal's structure and ground state.", "Another structure of this formula, one built by analogy with a form of V₃Rh₅, in space group Amm2, lies 16 meV per atom below the crystal.", "The magnetic order is undecided, since the lowest states are too close to rank with confidence."]}, "run_times": {"this_property": ["Our DFT code, r²SCAN single point with density of states (16 atoms, 225 k-points, 1,377-point k-mesh for the density of states, spin-polarised): 2.0 min on 16 vCPUs (Intel Xeon)."]}}